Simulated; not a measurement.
{"formula": "CeRhSi3", "space_group": "I4mm", "property": "orbital make-up of the electronic states", "method": {"name": "r²SCAN, with Löwdin's projections of the states", "program": "our DFT code", "known_error": "In our tests on 61 crystals, our DFT code and VASP agreed within 0.05 eV on a centre and 1 point on a share nine times in ten, but another choice of orbitals often changes a share by 10 to 60% of itself, and typically moves a centre by 0.1 eV, or by 0.3 for an early metal's d and 0.7 for a metal's p."}, "notes": ["Our DFT code projects the states on free atoms' orbitals, made orthogonal by Löwdin's method, and our own script averages over energy, so counts and shares are approximate.", "A shell's centre is the mean energy of the middle 80% of its filled states, over all its element's atoms, and its marks are the means around their 10% and 90% points. Its count includes its share of the bonds, so a formally empty shell has one too.", "Energies are from the Fermi level, and states are counted down to −12 eV, or −17 for Ce 5d and Si 3p. A shell may have gaps between its marks, so its centre is a mean and needn't be a level. Weight in a distant band can pull a mark far out, and the centre too.", "Densities of states are of both spins, and are converged to about 5%, except beside narrow peaks and in dips. Those at the Fermi level are averaged over about 0.1 eV, so beside a steep edge they take in its tail.", "The rest of the states lies in shells that aren't named, such as most elements' outer s, or in no orbital, as between the atoms. Most metals' empty p shells aren't projected on, so their neighbours' counts and shares take in part of that weight.", "The d shell of Ce is wide enough to take in part of the neighbours' states, so its weight in the filled states and at the Fermi level can be too high.", "These states are calculated without spin–orbit coupling, which would split Ce 4f.", "The remaining notes are on the crystal's structure and ground state.", "r²SCAN leaves the 4f electron of trivalent Ce at the Fermi level, which can make an insulator a metal. A partly filled 4f shell has several states in r²SCAN, and a calculation can end in one that is up to 0.1 eV per atom above the lowest.", "r²SCAN can give a metal moments that are too large, or that the real one lacks, and can choose the wrong order."], "values": {"filled_shells": {"Ce 5d": {"electrons_per_atom": 2.3, "centre_eV": -3.38, "lower_mark_eV": -8.6, "upper_mark_eV": -0.9}, "Ce 4f": {"electrons_per_atom": 1.2, "centre_eV": -0.51, "lower_mark_eV": -2.4, "upper_mark_eV": -0.1}, "Rh 4d": {"electrons_per_atom": 8.4, "centre_eV": -3.66, "lower_mark_eV": -5.7, "upper_mark_eV": -1.8}, "Si 3p": {"electrons_per_atom": 2.6, "centre_eV": -3.92, "lower_mark_eV": -8.4, "upper_mark_eV": -1.1}}, "states_at_the_fermi_level_per_eV_per_atom": 0.41, "mean_states_per_eV_per_atom_in_ranges_from_the_fermi_level": {"−1.5 to 0 eV": 0.48, "−0.3 to 0 eV": 0.6, "0 to 0.3 eV": 0.4, "0 to 1.5 eV": 1.62}, "shares_at_the_fermi_level_percent": {"Ce 4f": 43, "Si 3p": 24, "Ce 5d": 12, "Rh 4d": 11, "the rest": 10}, "states_at_the_fermi_level_per_eV_per_atom_of_its_element": {"Ce 5d": 0.25, "Ce 4f": 0.87, "Rh 4d": 0.22, "Si 3p": 0.16}}, "structure": {"cell": {"a": 4.223, "c": 9.807}, "sites": [["Ce", "2a", 0, 0, 0], ["Rh", "2a", 0, 0, 0.3429], ["Si", "2a", 0, 0, 0.5841], ["Si", "4b", 0, 0.5, 0.2346]], "relaxed_in": "r²SCAN", "starting_structure": "a calculated one from the Materials Project"}, "ground_state": {"method": "r²SCAN", "program": "our DFT code", "energy_above_hull_meV_per_atom": 0, "magnetic_order": "antiferromagnetic"}, "notes_on_the_results": {"notes": ["Within 1.5 eV of the Fermi level the density of states, per eV and atom and averaged over about 0.1 eV, is highest (4.28) at +1.30 eV. It stays above half of that from +1.12 to +1.48 eV. Within 1.5 eV of the Fermi level it is lowest (0.35) at −0.65 eV."]}, "run_times": {"this_property": ["Our DFT code, r²SCAN single point with density of states (10 atoms, 9×9×9 k-mesh, 17×17×17 k-mesh for the density of states, spin-polarised): 4.5 min on 16 vCPUs (AMD EPYC)."]}}